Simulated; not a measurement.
{"fragment": "SiF", "formula": "SiF", "face": "CoSi(100)", "about": "Part of a network of reactions for the thermal atomic layer deposition of CoSi on itself. The slab was cut from the crystal at rev-vdW-DF2's lattice (a = 4.419 Å), and is 7.5 Å thick, with its lowest 50% of atoms held and Co and Si outermost. In rev-vdW-DF2 it had the lowest surface energy, by only 1 to 3%, of 29 endings of 6 low-index faces that aren't polar, each in its smallest cell, at chemical potentials midway between those of the film's equilibria with its two neighbouring solids. In rev-vdW-DF2's tests of this slab with Cl, CO and an adatom, a finer k-mesh than the energies' moved an energy of adsorption by up to 0.008 eV (0.5%), a wider cell (where the site was the same) by 0.005 eV (0.3%), and more held layers by 0.01 eV (0.7%), where the percentages are of those energies' mean size. The clean slab has no moment in rev-vdW-DF2, but r²SCAN+rVV10 has a magnetic state that is 20 meV an atom lower, which isn't used.", "method": "Plane-wave PAW DFT. rev-vdW-DF2 made the structures and vibrations, from starts that learned potentials proposed, and r²SCAN+rVV10, optB88-vdW and RPBE are single points on those structures. optB88-vdW is close kin to rev-vdW-DF2, so their agreement shows little, and RPBE has no dispersion, so it binds large fragments too weakly. A star marks what is adsorbed. Each fragment is alone in its cell on a clean face, where a film that grows is crowded and rough. Energies are electronic, with no zero-point energy unless they say so. The slab is Co48Si48, with its lowest 48 atoms held, in a cell of 1.17 nm² by 22.5 Å, with a dipole correction. Its k-mesh is 2×2 shifted for structures and 3×3 for energies, which are extrapolated from a Gaussian smearing of 0.2 eV. Each energy had a search for lower electronic states. rev-vdW-DF2's also tested for a magnet, and the other methods have spin only where it found one. Free molecules and solids were relaxed in rev-vdW-DF2 too, in cells and meshes of their own, and each method has one cutoff for them and the slab. Atoms count as bonded within 1.22 times the sum of their covalent radii plus 0.1 Å, and hollows of different stacking aren't told apart. Wavenumbers are with the slab held still, so by the reduced mass the stretch of a bond to one of its atoms is too low, by up to about half where that atom is much the lighter.", "search": "The learned potential PET-MAD relaxed 40 starts, which were made by docking it at random sites. It then tried 16 changes to the lowest. Another learned potential relaxed 48 more starts. DFT relaxed 5 of the proposed structures.", "known_errors": ["Against 9 binding energies of H, O and small molecules on Ru, Rh and Ir, derived from measurements, the mean absolute error was 0.33 eV (29% of the mean size) in rev-vdW-DF2, 0.49 (43%) in r²SCAN+rVV10, 0.33 (29%) in optB88-vdW and 0.29 (25%) in RPBE. In rev-vdW-DF2, all of them were too strong. RPBE's error is mostly that of NH₃ and two alkanes, which it binds too weakly or not at all. In rev-vdW-DF2, 7 differences between them of over 0.2 eV (0.61 on average) were 25% off, and 100% had the right sign. So rev-vdW-DF2 missed our pass mark (0.2 eV and 25%, with differences under 50% off and 85% right in sign). Trends between faces are barely tested. No measured case had a halogen, a precursor or a large ligand, or was on Mo or a compound.", "A random 75 early fragments were searched again, about three times as hard and from another seed. In rev-vdW-DF2 that found a state over 0.1 eV lower (3% of a mean formation energy) in 6 of them, by at most 0.8 eV. The larger ones among them had had about 50 to 65 starts on PET-MAD, where later ones have 112."], "first_starts_that_became_something_else_on_PET-MAD": {"F* + Si*": 1}, "formation_energy_eV": {"reaction": "HF(g) + SiH4(g) → SiF* + 2.5 H2(g)", "rev-vdW-DF2": -1.53, "r²SCAN+rVV10": -1.69, "optB88-vdW": -1.43, "RPBE": -1.05, "range": "0.64 eV, 45% of their mean size (0.26 eV without RPBE)", "signs": "agree"}, "in_rev-vdW-DF2": {"bonded": "Si to 2 Co and 2 Si", "bonds_to_the_slab_Å": {"Si2–Co(s)": [2.17, 2.24], "Si2–Si(s)": [2.4, 2.83]}, "own_bonds_Å": {"F1–Si2": 1.61}, "bader_charge_e": 0.22, "bader_charges_e": {"F1": -0.86, "Si2": 1.08}, "work_function_eV": {"clean": 4.79, "with_it": 4.99}, "d_band_centre_of_the_bonded_atoms_when_clean_eV": -1.2, "largest_move_of_a_slab_atom_Å": 0.17, "wavenumbers_cm-1": "83 109 165 231 269 853", "poses_and_their_eV_above_it_on_the_structures_mesh": [["Si to 2 Co and 2 Si", 0.0], ["Si to 2 Co and 3 Si", 0.03], ["Si to 2 Co and 2 Si", 0.09], ["Si to 3 Co and 2 Si", 0.22]], "structure_Å": "F1 0.00 0.00 2.70; Si2 -0.71 0.01 1.25; Co(s) 0.12 -0.20 -0.82; Si(s) -0.95 2.07 -0.66; Si(s) -1.53 -1.87 0.00; Co(s) -2.41 0.42 -0.04"}, "run_times": ["a search for a fragment's poses with the learned potential PET-MAD (98 atoms): 219 s on 16 vCPUs (AMD EPYC).", "relaxations with a learned potential, and not DFT (98 atoms): 5 s on one shared H100.", "rev-vdW-DF2 relaxation of a slab, 6 runs (96 to 98 atoms): 26 to 95 s each on 16 vCPUs (AMD EPYC).", "rev-vdW-DF2 single point on a slab, with a search for lower electronic states, 4 runs (96 to 98 atoms): 20 to 480 s each on 16 vCPUs (AMD EPYC, Intel Xeon).", "r²SCAN+rVV10 single point on a slab, with a search for lower electronic states, 2 runs (96 to 98 atoms): 140 to 342 s each on 16 vCPUs (AMD EPYC).", "optB88-vdW single point on a slab, with a search for lower electronic states, 2 runs (96 to 98 atoms): 38 to 41 s each on 16 vCPUs (AMD EPYC).", "RPBE single point on a slab, with a search for lower electronic states, 2 runs (96 to 98 atoms): 33 s each on 16 vCPUs (AMD EPYC).", "rev-vdW-DF2 force constants of an adsorbate by finite differences in the DFT code (98 atoms): 234 s on 16 vCPUs (Intel Xeon)."]}